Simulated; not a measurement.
{"formula": "CrSbSe2", "space_group": "R-3m", "property": "magnetocrystalline anisotropy and orbital moments", "method": {"name": "r²SCAN with spin–orbit coupling, in the projected form, by second variation, summed by tetrahedra", "program": "dft", "known_error": "On 20 ferromagnetic metals in our tests, given their measured structures and orders, it had the measured easy direction for 16 and the anisotropy constant within a factor of two for 10, but another order can reverse its sign. r²SCAN has no unique form for spins that can tilt. On 60 random magnets with small cells, in the DFT code but with smearing, older PAW data and coarser k-meshes, the spin–orbit part in its multicollinear form, which we trust less, differed from the projected form's by a median of 21%, and had the other sign for 6. In the projected form, second variation came within 10% of self-consistent runs for 56 of the 58 of those that had both."}, "notes": ["These values belong to the calculated collinear order, which may well not be the real one, and another order would have others.", "The anisotropy is for 0 K, and includes the dipolar energy. We haven't tested the orbital moments against measurements.", "The remaining notes are on the crystal's structure and ground state.", "Without a U, r²SCAN can turn an insulating sulfide or selenide with moments into a metal, as r²SCAN did GaV₄S₈ in our tests, though most such metals had no gap in HSE06 either.", "r²SCAN can give a metal moments that are too large, or that the real one lacks, and can choose the wrong order."], "caution": "The crystal's structure or ground state is in some doubt; see the notes after the results.", "structure": {"cell": {"a": 3.62, "c": 25.3}, "sites": [["Cr", "3a", 0, 0, 0], ["Sb", "3b", 0, 0, 0.5], ["Se", "6c", 0, 0, 0.388]], "relaxed_in": "r²SCAN", "starting_structure": "a calculated one from the Alexandria database"}, "values": {"anisotropy_constant_MJ_per_m3": -0.028, "anisotropy_energy_meV_per_magnetic_atom": -0.017, "easy_plane_at_right_angles_to": "c", "direction_is_clear_of_the_k_point_error": false, "orbital_moments_μB": {"spins along c": {"Cr": 0.008, "Se": 0.005}, "spins along a": {"Cr": -0.005, "Se": 0.004}}}, "ground_state": {"method": "r²SCAN", "program": "dft", "energy_above_hull_meV_per_atom": 91, "magnetic_order": "antiferromagnetic", "kind_of_order_is_decided_in_this_method": false}, "notes_on_the_results": {"notes": ["In the calculated order, spins are parallel out to 7.24 Å, and opposed in all of the Cr–Cr pairs at 8.69 Å and in all at 9.41 Å. The real crystal's pattern can be another.", "Spin–orbit coupling is added to the collinear state by second variation. In r²SCAN the spin moments within atomic spheres are Cr ±2.84, Se ±0.08 μB.", "The spins come out lying in the plane at right angles to c. Along c they cost 0.0169 meV per magnetic atom more, so K = −0.0283 MJ/m³, to within about 0.0208 from the k-points and how they are summed. K is too near its error, so which direction is easier isn't settled.", "In meV per magnetic atom, the energy along a less that along c is made of +0.093 from spin–orbit coupling in second variation with smearing, −0.025 from removing the smearing and −0.085 from the dipolar fields between the atoms (without a sample's shape). Half the change in each element's spin–orbit energy is Cr −0.099, Sb +0.055, Se +0.157. That splits what two elements cause together equally between them, and would add up to the first part if second order were exact.", "Orbital moments are means over a site's atoms, projected on orthogonalised (Löwdin) atomic orbitals, in second variation, and positive where parallel to the atom's spin.", "The dipolar part is summed over the spin density of the run without spin–orbit coupling. It leaves out each atom's field on itself, taking an atom to be all the points that lie nearest to it. With touching spheres as the atoms, it would be −0.084 meV per magnetic atom, in place of −0.085.", "In its projected form, r²SCAN sees the spin density only along the direction that is being tested, so a tilt of the spins away from that direction has no exchange field.", "The finest k-mesh has 1,600 points. The directions' energies are summed on it by tetrahedra, which have no smearing but converge more slowly with the k-mesh. The density, the spin and orbital moments and the elements' shares have a Gaussian smearing of 0.1 eV. The PAW data and the cutoff, of 528 eV, are the defaults of the DFT code.", "The remaining notes are on the crystal's structure and ground state.", "The magnetic order is undecided, since the lowest states are too close to rank with confidence."]}, "run_times": {"this_property": ["r²SCAN single point (8 atoms, 200 k-points, spin-polarised): 14 s on 4 vCPUs (Intel Xeon).", "NumPy and SciPy, dipolar sum over the spin density: 5 s on 4 vCPUs (Intel Xeon).", "r²SCAN single point with force-theorem magnetic anisotropy, continued from the converged state, 2 runs (8 atoms, 200 k-points, spin-polarised): 38 s and 2.2 min (1,600-point k-mesh for the non-self-consistent bands) on 4 vCPUs (Intel Xeon).", "Together these used 13 vCPU-minutes."]}}